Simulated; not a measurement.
{"formula": "YbB6", "space_group": "Pm-3m", "property": "surface energy and work function", "of": {"face": "(1 1 0)", "termination": "half a plane of YbB2, with 2 B at 0.87 Å beneath it as cut"}, "method": {"name": "r²SCAN on a slab", "program": "dft", "known_error": "In our r²SCAN tests, work functions were 0.2 eV too low on average and up to 0.7 (37 faces of 16 crystals), and five elements' mean surface energies within 21% of measurement; compounds' are untested."}, "notes": ["The surface stress is rough: in our test on one face of a metal, it went from 0.8 to 1.9 N/m with the mesh and the thickness.", "The cut leaves half of one plane on each side, and a face that ends in a whole plane can have very different values.", "The cut breaks 50.2 Yb–B (3.02 Å) and 25.1 B–B (1.74 Å) bonds per nm², for the two new faces together.", "The slab is bare and stoichiometric. A learned potential (PET-OMat) chose its cut and starting positions, from which r²SCAN relaxed it. A reconstruction may have been missed, and no other thickness was tried.", "The values leave out spin–orbit coupling.", "The remaining notes are on the crystal's structure and ground state.", "r²SCAN binds trivalent Yb too weakly, by about 0.6 eV for each Yb atom beyond its usual error, and divalent YbCl₂ by 0.4, in our tests against measurement. It also puts Yb's filled 4f levels too high, which narrows the gap of a compound of divalent Yb or closes it."], "values": {"surface_energy_J_per_m2": 2.23, "work_function_eV": 3.85, "tensile_surface_stress_averaged_over_directions_N_per_m": 0.2, "outer_atoms_move_out_from_slab_middle_A": {"Yb": -0.43, "B": -0.2}}, "measured": ["Measured on YbB6 (Pm-3m): work function 3.13 eV (thermionic emission).", "Measured on YbB6 (Pm-3m): work function 3.13 eV (thermionic)."], "structure": {"cell": {"a": 4.111}, "sites": [["Yb", "1a", 0, 0, 0], ["B", "6f", 0.2006, 0.5, 0.5]], "relaxed_in": "r²SCAN", "starting_structure": "a calculated one from the Materials Project", "slab": {"atoms": 56, "thickness_A": 11.6, "surface_cell": {"a": 5.81, "b": 8.22, "gamma": 90.0}}}, "ground_state": {"method": "r²SCAN", "program": "dft", "energy_above_hull_meV_per_atom": 0, "magnetic_order": "none"}, "notes_on_the_results": {"notes": ["Another cut of this face gives 2.54 J/m², as the mean of its two sides.", "The remaining notes are on the crystal's structure and ground state.", "Spin–orbit coupling takes the ground state's density of states at the Fermi level from 0.25 to 0.50 per eV per atom."]}, "run_times": {"this_property": ["The learned potential PET-OMat, first guess at the structure, which DFT may not use (7 atoms): 9 s on 4 vCPUs (AMD EPYC).", "The learned potential PET-OMat, screening and relaxations of candidate slabs, 3 runs (at most 112 atoms): from 91 s (1 face) to 6.3 min (7 faces) on 16 vCPUs, summing to 11 min.", "r²SCAN relaxation in a fixed cell, 4 runs (cell with vacuum): from 21 s (35 atoms, 49 k-points, 5 steps) to 47 s (56 atoms, 45 k-points, 7 steps) on 16 vCPUs (Intel Xeon), summing to 2.3 min.", "r²SCAN single point, 6 runs: from 17 s (14 atoms, 1,568 k-points) to 75 s (56 atoms, 98 k-points, cell with vacuum) on 16 vCPUs (Intel Xeon), summing to 3.6 min.", "r²SCAN single point, 2 runs (7 atoms): 27 s (2,800 k-points) and 57 s (3,220 k-points) on 4 vCPUs (Intel Xeon).", "Together these used 4.7 vCPU-hours.", "These runs were for 4 cuts of its faces together."]}}